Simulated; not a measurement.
{"material": "amorphous B₅₅Si₄₅ oxide", "nominal_atomic_percent": {"B": 20.18, "O": 63.3, "Si": 16.51}, "how_its_cells_were_made": "The learned potential PET-MAD-S 1.6 cooled 6 melts of about 99 atoms (starting temperature 3800 to 4500 K) at 100 to 120 K/ps, with its pressure corrected to DFT's, to 45% of their starting temperature, and then to 300 K in a few ps. VASP, in r²SCAN+rVV10 without spin, then relaxed each glass's atoms and volume at 0 K. Springs kept the hot anions from pairing. So fast a quench leaves more disorder than a real glass has, and the composition may really crystallise or unmix.", "cell": "Number 3 of 6. One cell's values scatter about the glass's.", "atoms_in_the_cell": {"B": 20, "O": 62, "Si": 16}, "structure": {"method": "A learned potential's quench, last relaxed in r²SCAN+rVV10 by our DFT code.", "cubic_cell_side_angstrom": 11.212, "positions_angstrom": {"B": [[0.82, 0.23, 7.86], [10.68, 2.65, 4.19], [3.4, 1.39, 5.45], [7.38, 8.31, 3.41], [9.11, 6.79, 9.23], [9.91, 2.77, 1.7], [3.15, 8.1, 3.07], [8.05, 1.51, 7.57], [2.69, 8.82, 5.49], [0.95, 1.59, 5.99], [7.49, 0.55, 5.37], [4.33, 10.63, 6.33], [7.69, 5.79, 11.02], [3.91, 6.12, 6.14], [1.35, 8.87, 7.59], [4.25, 4.99, 8.27], [1.65, 1.9, 9.48], [10.65, 9.91, 2.47], [6.24, 9.82, 7.85], [1.61, 5.07, 5.63]], "O": [[9.66, 5.75, 3.26], [1.03, 10.17, 7.43], [0.89, 8.16, 8.65], [5.35, 4.85, 9.04], [2.91, 5.48, 5.47], [6.56, 10.37, 9.07], [6.85, 7.12, 3.79], [9.79, 10.86, 2.08], [2.59, 2.02, 10.47], [7.13, 3.96, 5.05], [1.12, 4.57, 6.8], [1.4, 5.62, 9.21], [6.86, 10.81, 4.65], [7.94, 6.32, 9.78], [7.68, 4.18, 2.53], [7.52, 0.51, 6.75], [7.35, 0.46, 2.07], [1.32, 0.64, 9.06], [10.91, 9.77, 3.82], [6.68, 4.88, 0.0], [1.04, 2.99, 8.93], [10.29, 6.61, 9.87], [7.12, 8.98, 7.21], [0.15, 1.07, 6.96], [5.74, 2.56, 3.22], [6.62, 9.2, 2.7], [4.35, 7.49, 2.92], [2.53, 8.21, 4.29], [2.51, 8.49, 1.93], [10.8, 7.39, 4.85], [5.31, 2.54, 10.59], [11.2, 9.11, 1.51], [8.36, 10.88, 11.01], [4.94, 0.09, 2.91], [3.95, 4.31, 0.1], [8.35, 2.74, 7.06], [4.84, 6.82, 5.43], [4.49, 0.75, 6.02], [9.08, 7.39, 8.0], [8.42, 6.17, 0.91], [4.13, 6.09, 7.48], [2.08, 8.25, 6.59], [10.52, 2.39, 2.86], [9.94, 4.07, 1.27], [5.32, 5.09, 3.47], [9.27, 1.87, 0.9], [8.67, 8.59, 3.72], [9.81, 3.45, 4.91], [0.53, 2.07, 4.8], [9.54, 9.25, 6.15], [8.24, 1.22, 8.88], [0.79, 5.12, 4.53], [5.01, 10.01, 7.31], [1.21, 7.4, 11.14], [0.68, 6.71, 2.43], [3.41, 9.97, 5.56], [3.4, 1.85, 4.17], [3.72, 2.02, 1.57], [3.28, 4.02, 8.29], [2.31, 1.54, 6.26], [8.12, 1.57, 4.72], [9.11, 9.93, 8.66]], "Si": [[6.46, 3.96, 3.55], [1.68, 4.33, 8.3], [9.96, 8.76, 4.67], [8.7, 0.4, 1.19], [8.72, 8.87, 7.49], [8.37, 3.0, 5.46], [8.06, 10.91, 9.44], [6.46, 10.77, 3.06], [0.65, 6.96, 9.7], [8.92, 5.08, 2.01], [11.12, 6.23, 3.76], [3.81, 2.65, 0.1], [4.45, 1.64, 2.96], [5.41, 4.19, 10.51], [5.31, 6.64, 3.9], [1.09, 7.92, 1.44]]}}, "density": {"method": "The volume that VASP's r²SCAN+rVV10 gave after the learned potential's quench.", "known_error": "It was 4% from the measured density (root mean square) in 45 oxide glasses and dense films.", "g_per_cm3": 1.95}, "thermal_conductivity": {"method": "Calculated by the harmonic theory of Allen and Feldman, in r²SCAN+rVV10 without spin, by our plane-wave PAW DFT code. That relaxed the cell's atoms again at its volume, to 0.003 eV/Å, and found its force constants by perturbation theory, at 500 eV and Γ. They were interpolated to 4×4×4 wavevectors, with the long-ranged forces of the Born charges. A mode's diffusivity sums its couplings to the others by the heat flux, and we gave that sum's delta function a Gaussian's standard deviation of 1.9 meV, which is four spacings of the lower half of the modes. The modes have Bose–Einstein statistics, and the structure is frozen at every temperature. Anharmonicity, the long free paths of sound waves, any electrons' heat and a film's interfaces are left out.", "known_error": "It usually reads low, and it failed its check on films. For about 55 bulk oxide glasses at room temperature, it gave a median 0.8 of the measured value, and 0.65 to 1.1 for eight in ten. About a quarter of those were measured as diffusivities, which we multiplied by our own heat capacities. For 19 oxide and nitride films the median was 0.8 too, but that range was 0.5 to 1.6, and it predicted the changes between one laboratory's films no better than assuming none. In–Zn and In–Ga–Zn oxides read 0.45 to 0.75, and no oxide of Hf or Zr could be checked. Other temperatures are nearly unchecked, and the cold values can be much lower still, as Si₃N₄'s was at 100 K.", "at_300_k_w_per_m_k": 0.657, "along_x_y_and_z_at_300_k_w_per_m_k": [0.592, 0.567, 0.811], "by_temperature_w_per_m_k": {"100 K": 0.322, "150 K": 0.439, "200 K": 0.529, "250 K": 0.6, "300 K": 0.657, "400 K": 0.743, "500 K": 0.804, "600 K": 0.847}}, "dielectric_response": {"method": "Perturbation theory in r²SCAN+rVV10 by our DFT code, on a shifted 2×2×2 mesh, with the ions' part from the harmonic modes at Γ. One soft mode can dominate that part in a cell.", "known_error": "These weren't themselves checked against measurements. In 356 oxide cells both constants were a median 2% above those of a method in VASP, whose static constant erred by about 25% against measured oxides. That one was 1.6 to 1.8 times too high for five of nine films with much La or Zr, and only 0.4 to 0.6 of the four highest measured constants, those of Nb₂O₅, SrTa₂O₆, LaLuO₃ and a bismuth borate.", "electronic_dielectric_constant": 2.08, "static_dielectric_constant": 3.37, "mean_born_charges_e": {"B": 2.24, "O": -1.54, "Si": 3.18}}, "run_times": ["r²SCAN+rVV10 relaxation, perturbation theory with a field and Allen–Feldman sums in our DFT code (98 atoms): 365 s on 16 vCPUs (AMD EPYC)."]}